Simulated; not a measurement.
{"formula": "TiAsTe", "space_group": "Immm", "property": "Bader charges", "method": {"name": "r²SCAN, with Bader's analysis of the density", "program": "our DFT code", "known_error": "In our tests on over 100 crystals, our DFT code's and VASP's mean charges of an element differed by 0.01 e in the median, and by about 0.3 e at most, in perchlorates, where our DFT code's match a calculation with all the electrons."}, "notes": ["A Bader charge is not an oxidation state: in a salt it's usually smaller, and in an alloy it also counts how the atoms share the space.", "Our own script averages the atoms' charges, and gives any maximum of the density on a bond between two like atoms of a non-metal or metalloid to those atoms.", "Electrons between the atoms, as in an electride, count as an atom's unless the density has a maximum there.", "The values leave out spin–orbit coupling."], "values": {"mean_charges_e": {"Ti": 1.43, "As": -0.78, "Te": -0.65}, "mean_basin_volumes_Å3": {"Ti": 10.5, "As": 22.5, "Te": 27.9}}, "structure": {"cell": {"a": 3.597, "b": 5.266, "c": 12.853}, "sites": [["Ti", "4i", 0, 0, 0.3823], ["As", "4g", 0, 0.2469, 0], ["Te", "4j", 0.5, 0, 0.2107]], "relaxed_in": "r²SCAN", "starting_structure": "a measured one from the Crystallography Open Database"}, "ground_state": {"method": "r²SCAN", "program": "our DFT code", "energy_above_hull_meV_per_atom": 14, "magnetic_order": "none"}, "run_times": {"this_property": ["Our DFT code, r²SCAN single point with Bader charges (6 atoms, 768 k-points): 26 s on 4 vCPUs (AMD EPYC)."]}}